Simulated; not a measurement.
{"formula": "Ba3Sr4O7", "space_group": "Immm", "property": "point defect", "of": {"defect": "Sr on Ba's site", "site": ["Ba", "2a", 0, 0, 0]}, "method": {"name": "HSE06 supercell at one k-point, with the atoms held where r²SCAN left them after a search in PBEsol, and corrected for its size", "program": "VASP 6.6.1, with our DFT code for the band gap and the permittivities, and pydefect 0.10.1 for the correction", "known_error": "This sort of defect wasn't checked systematically, but donors' levels deeper than 0.1 eV were 0.3 eV from measured ones on average, and anion vacancies' 0.5 eV."}, "notes": ["An electron that might trap itself beside it wasn't sought.", "The remaining notes are on the crystal's structure and ground state.", "The gap in r²SCAN is typically 20 to 30% too narrow, by our tests."], "caution": "Some of these results are doubtful; see the notes after them.", "structure": {"cell": {"a": 3.763, "b": 5.336, "c": 26.466}, "sites": [["Ba", "2a", 0, 0, 0], ["Ba", "4i", 0, 0, 0.1451], ["Sr", "4i", 0, 0, 0.2852], ["Sr", "4i", 0, 0, 0.4282], ["O", "2d", 0.5, 0, 0.5], ["O", "4j", 0.5, 0, 0.0735], ["O", "4j", 0.5, 0, 0.2221], ["O", "4j", 0.5, 0, 0.3597]], "relaxed_in": "r²SCAN", "starting_structure": "a calculated one from the Materials Project"}, "values": {"stable_charges": null, "transition_levels": null}, "ground_state": {"method": "r²SCAN", "program": "our DFT code", "energy_above_hull_meV_per_atom": 36, "magnetic_order": "none"}, "notes_on_the_results": {"notes": ["Charges from +2 to −2 were calculated, in a supercell of 84 atoms whose images lie 11.3 Å apart. There, at one mean-value k-point, away from Γ, VASP relaxed 16 defect structures with PBEsol, and then, with r²SCAN, the best at each charge that the defect held. A relaxation stops, often at its first step in the second functional, once it is predicted to gain under 4 meV more in the first or 8 meV in the second, and that gain is counted. One that runs out of steps may have up to 50 meV left. The size correction (after Kumagai and Oba) uses a static permittivity of 28 to 43 by axis. Of two sites it is on the one that is lowest at a charge of 0, by 0.05 eV in PBEsol. Its other charges were started only there, and on another site its levels may differ.", "VASP then ran HSE06 on two of the defect's structures and on the perfect cell, with the atoms held. Those are the states that were stable in r²SCAN or might become so, and the hybrid hasn't tested any other charge. The valence-band top is the perfect cell's highest level, moved by r²SCAN's step from its k-point to the true top, and the gap of 3.9 eV is HSE06's by our DFT code.", "Its levels in HSE06 aren't settled, since the study in r²SCAN, with self-interaction taken out, traps a hole on it, and the hybrid binds it less than that study does, and by under 0.6 eV if at all, on a structure from that study.", "Counting from the valence-band top, the study from r²SCAN's energies, in the same gap, has (+1/0) at 0.43 eV. That study's energy at a charge of +1 isn't plain r²SCAN's, whose self-interaction tends to spread a carrier. The trapped hole's energy is taken from its orbital, as calculated in the same structure without that carrier. Not all of that study's levels are settled.", "These further numbers aren't settled. By HSE06's own states, at +1 and 0, (+1/0) lies 0.06 eV above the valence-band top. The energy of so spread a hole depends on the cell. At its one k-point, the perfect crystal's highest filled level lies 0.09 eV below the valence-band top, and the hole gains up to 0.08 eV by exchange with itself."]}, "run_times": {"this_property": ["Our DFT code, r²SCAN single point (14 atoms, 48 k-points): 7 s on 4 vCPUs (Intel Xeon 6975P-C).", "Our DFT code, HSE06 single point with band energies (14 atoms, 49 k-points, bands at 3 k-points): 86 s on 16 vCPUs (AMD EPYC).", "Our DFT code, r²SCAN single point with band energies (14 atoms, 120 k-points, bands at 4 k-points): 12 s on 4 vCPUs (Intel Xeon 6975P-C).", "Our DFT code, r²SCAN DFPT Γ-point phonons, permittivity and Born charges with their ground state (14 atoms, 49 k-points, further k-points of its own for the field's response): 91 s on 4 vCPUs (Intel Xeon 6975P-C).", "pydefect, finite-size charge corrections, 20 runs: 2 to 7 s each on 4 vCPUs, summing to 62 s.", "Its runs, timed or not, include those on the perfect crystal, and the semilocal search for the defect's structures."]}}